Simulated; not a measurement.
{"series": "Ag adatoms on Co(0001), under strain", "what_changes": "the biaxial strain", "about": "These values are gathered from the members' own records, and the series may have further members that aren't given here. A pair of members is compared in the methods that have both. The methods disagree on it if two put it in opposite orders, each by more than any stated margin, and it's otherwise too close to tell if one is within that margin. Signs are counted likewise. A percentage is null where the mean size is within the margin. Agreement between methods doesn't show that they're right.", "quantities": [{"quantity": "barrier for hopping, in the easiest direction, in eV", "methods_and_checks": [{"for": ["3% of biaxial compression", "1.5% of biaxial compression", "1.5% of biaxial tension", "3% of biaxial tension"], "about": "Plane-wave PAW in the DFT code. Sites and paths were searched on a learned potential that was corrected to each member's first method, and were converged in every semilocal one, while any hybrid's values are single points. A barrier for hopping is the highest saddle on the lowest route that was found from the adatom's lowest site to a copy of it, less that site's energy. On flat faces, mostly of metals, r²SCAN+rVV10's barriers have a median error of 26% against 87 measurements, which misses our mark of 20%. No strained, capped, alloyed or partly covered metal was among them."}, {"for": ["no strain"], "about": "Plane-wave PAW in the DFT code. Sites and paths were searched on a learned potential that was corrected to each member's first method, and were converged in every semilocal one, while any hybrid's values are single points. A barrier for hopping is the highest saddle on the lowest route that was found from the adatom's lowest site to a copy of it, less that site's energy. On flat faces, mostly of metals, r²SCAN+rVV10's barriers have a median error of 26% against 87 measurements, which misses our mark of 20%."}], "members": [{"member": "3% of biaxial compression", "RPBE": 0.027, "r²SCAN+rVV10": 0.028}, {"member": "1.5% of biaxial compression", "RPBE": 0.031, "r²SCAN+rVV10": 0.034}, {"member": "no strain", "RPBE": 0.035, "r²SCAN+rVV10": 0.04}, {"member": "1.5% of biaxial tension", "RPBE": 0.038, "r²SCAN+rVV10": 0.045}, {"member": "3% of biaxial tension", "RPBE": 0.041, "r²SCAN+rVV10": 0.049}], "agreement": {"margin": 0.02, "r²SCAN+rVV10 against RPBE": {"on_each_member's_sign": {"agree": 5, "disagree": 0}, "on_each_pair's_order": {"agree": 0, "disagree": 0, "too_close_to_tell": 10}, "mean_difference": 0.0048, "mean_absolute_difference_as_percent_of_the_mean_size": 14.0, "mean_absolute_difference_in_changes_between_members_as_percent_of_their_mean_size": null}}}, {"quantity": "adsorption energy, in eV", "methods_and_checks": ["Plane-wave PAW in the DFT code. Sites and paths were searched on a learned potential that was corrected to each member's first method, and were converged in every semilocal one, while any hybrid's values are single points. An adsorption energy is from the clean slab and the free atom, and is negative where the atom binds. Against 26 measured adsorption energies of metal atoms, nearly all on metals, r²SCAN+rVV10's median error is 26% (0.53 eV; always guessing the measured median gives 15%), and it binds too strongly in 21. That misses our mark of 10%."], "members": [{"member": "3% of biaxial compression", "RPBE": -1.923, "r²SCAN+rVV10": -2.803}, {"member": "1.5% of biaxial compression", "RPBE": -1.944, "r²SCAN+rVV10": -2.825}, {"member": "no strain", "RPBE": -1.951, "r²SCAN+rVV10": -2.831}, {"member": "1.5% of biaxial tension", "RPBE": -1.956, "r²SCAN+rVV10": -2.814}, {"member": "3% of biaxial tension", "RPBE": -1.968, "r²SCAN+rVV10": -2.788}], "agreement": {"margin": 0.02, "r²SCAN+rVV10 against RPBE": {"on_each_member's_sign": {"agree": 5, "disagree": 0}, "on_each_pair's_order": {"agree": 2, "disagree": 1, "too_close_to_tell": 7}, "mean_difference": -0.864, "mean_absolute_difference_as_percent_of_the_mean_size": 44.3, "mean_absolute_difference_in_changes_between_members_as_percent_of_their_mean_size": 141.2}}}]}